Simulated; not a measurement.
{"formula": "NiV2O6", "space_group": "C2/m", "property": "effective masses", "method": {"name": "r²SCAN+U without spin–orbit coupling or phonons, as the bare bands' conductivity masses, averaged over each edge's carriers at 300 K", "program": "The DFT code and BoltzTraP2 26.3.1"}, "notes": ["A carrier's mass is the harmonic mean over directions.", "The distance to the next band is the least at one k-point, among the states within 0.1 eV of the edge.", "The moments are held in their order, which a real crystal may have lost at 300 K. Another order, even of nearly the same energy, can halve or double a heavy mass.", "These masses can depend strongly on the U, and with the same U two codes differed by a quarter in one of our tests. Real carriers in such a crystal may hop as small polarons, which are left out.", "The remaining notes are on the crystal's structure and ground state.", "In our tests on oxides of divalent Mn or Ni, the gap in r²SCAN with a U was mostly too narrow, by up to 1.8 eV.", "r²SCAN+U can choose the wrong magnetic order, or give one to a crystal that really has none."], "caution": "Some of these results are doubtful; see the notes after them.", "structure": {"cell": {"a": 9.295, "b": 3.416, "c": 6.719, "beta": 111.31}, "sites": [["Ni", "2a", 0, 0, 0], ["V", "4i", 0.1959, 0, 0.663], ["O", "4i", 0.0415, 0, 0.7319], ["O", "4i", 0.31, 0, 0.437], ["O", "4i", 0.351, 0, 0.8896]], "relaxed_in": "r²SCAN+U (U = 2.4 eV on Ni and 1 eV on V)", "starting_structure": "a calculated one from the Open Quantum Materials Database"}, "values": {"electron_mass_mₑ": 5.0, "electron_masses_by_direction_mₑ": {"along b": 2.1, "at 8° from a": 11, "at 8° from the normal to the ab plane": 41}, "electron_density_of_states_mass_mₑ": 11, "effective_density_of_conduction_states_at_300_K_per_cm3": 9.1e+20, "distance_to_the_next_conduction_band_of_its_spin_eV": 0.0, "hole_mass_mₑ": 3.8, "hole_masses_by_direction_mₑ": {"along a": 1.6, "along b": 7.2, "normal to the ab plane": 19}, "hole_density_of_states_mass_mₑ": 6.6, "effective_density_of_valence_states_at_300_K_per_cm3": 4.3e+20, "distance_to_the_next_valence_band_of_its_spin_eV": 0.28}, "ground_state": {"method": "r²SCAN+U", "program": "dft", "energy_above_hull_meV_per_atom": 11, "magnetic_order": "antiferromagnetic", "kind_of_order_is_decided_in_this_method": false}, "notes_on_the_results": {"notes": ["The magnetic cell is twice as large as the crystal's primitive cell. That folds the bands, so the next band can be the same one, brought from another wavevector.", "The remaining notes are on the crystal's structure and ground state.", "Another structure of this formula, a measured one (COD 2002496) in space group P-1, lies 11 meV per atom below the crystal.", "The magnetic order is undecided, since the lowest states are too close to rank with confidence.", "The gap depends on the order: in r²SCAN+U and on the same k-points, another state, with a net moment of 2.0 μB per formula unit, has a gap that is 0.14 eV narrower."], "on_the_method": {"known_error": "We have no test on magnets or on bands as narrow as its electrons' and holes', whose masses depend strongly on the functional and the U, and whose real carriers often hop as small polarons."}}, "run_times": {"this_property": ["r²SCAN+U single point with band energies, 6 runs (18 atoms, 225 k-points, spin-polarised): from 13 s (bands at 1 k-point) to 42 s (bands at 320 k-points) on 16 vCPUs (AMD EPYC), summing to 3.0 min.", "BoltzTraP2, band interpolation and Boltzmann transport (18 atoms, 18 bands, 605 irreducible k-points): 17 s on 4 vCPUs (Intel Xeon).", "Together these used 48 vCPU-minutes."]}}